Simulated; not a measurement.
{"formula": "BaFe0.5Ir1.5P2", "space_group": "I4/mmm", "property": "random alloy", "of": {"alloy": "Ba(Fe1-xIrx)2P2", "x": 0.75}, "method": {"name": "r²SCAN on a special quasirandom cell of 60 atoms, at 0 K and without the entropy of mixing", "program": "The DFT code, and icet 4.0 for the arrangement", "known_error": "We have no test on such alloys, and in our tests on eight alloys of two metals, the mixing energy missed the measured or fitted one by 17 meV per atom on average, and by 48 in Cu–Au."}, "notes": ["In our tests on metals, r²SCAN made strong magnets' moments 14% too large on average, and gave moments to many that have no magnetic order, which can also shift a mixing energy.", "Without a U, r²SCAN's gap in a compound with moments on an open d shell can be several times too narrow, or missing.", "The distances are means over each shared site's 4 nearest atoms.", "r²SCAN puts the magnetic metals Cr, Fe and Co too low in energy beside many of their compounds, so one that has been made can seem unstable, most of all where that element is among its competing phases. In our tests, the formation energies of CoSb, Co₂P, Zr₂Co, HfCo₂, FeGe, FeSi and Cr₃Si lay about 0.1 to 0.2 eV per atom above measured ones, but those of Pt's alloys with Cr or Fe (CrPt₃, FePt, FePt₃ and Fe₃Pt) lay about as far below."], "structure": {"cell": {"a": 3.931, "c": 12.653}, "sites": [["Ba", "2a", 0, 0, 0], [{"Fe": 0.25, "Ir": 0.75}, "4d", 0, 0.5, 0.25], ["P", "4e", 0, 0, 0.3468]], "relaxed_in": "r²SCAN", "starting_structure": "one between the relaxed BaFe2P2 and BaIr2P2, both begun in the structure of BaFe2P2, which is a measured one from the Crystallography Open Database"}, "values": {"mixing_energy_meV_per_atom": -0.1, "interaction_parameter_eV_per_shared_site": -0.001, "formation_energy_eV_per_atom": -0.939, "net_spin_moment_μB_per_atom": 0.0, "mean_sizes_of_spin_moments_in_atomic_spheres_μB": {"Fe": 0.77}, "density_g_per_cm3": 8.76, "volume_Å3_per_atom": 19.55, "volume_above_vegards_law_percent": -1.3, "mean_nearest_neighbour_distances_Å": {"Fe–P": 2.24, "Ir–P": 2.34}}, "ground_state": {"method": "r²SCAN", "program": "dft", "energy_above_hull_meV_per_atom": 21}, "notes_on_the_results": {"notes": ["Among measured and predicted phases the hull is of BaIr2P2 (C2/c) and BaFe2P2 (I4/mmm), and lies 21 meV per atom below the end members in this structure, from which the mixing energy is taken.", "The mixing energy takes the end members on the cell's own k-points, and would be 0.3 meV per atom with them on their usual meshes. In our tests on small cells of metals, the k-points left errors of up to 4 meV per atom in the mixing energy.", "The cell's spins were started in the antiferromagnetic order that was found for BaFe2P2. No other start was tried, so a lower state may exist, and a real alloy's spins may be disordered. The mixing energy is taken from each end member's own lowest state, which for BaIr2P2 has no moments.", "Of its spins, 1 of the 5 on Fe ended reversed.", "The structure is the supercell's average, in BaFe2P2's symmetry, and the atoms lie up to 0.16 Å from its sites. A learned potential took the relaxation's first steps, and DFT finished it.", "The formation energy is relative to bcc Ba, ferromagnetic bcc Fe, fcc Ir and black P (measured enthalpies usually start from red P or else from white P, which lies higher).", "The BaIr₂P₂ on the hull lies 28 meV per atom below a measured form, which is in space group I4/mmm (COD 1531850)."]}, "run_times": {"this_property": ["r²SCAN single point, 24 runs: from 6 s (5 atoms, 512 k-points, light settings) to 25 s (10 atoms, 256 k-points, spin-polarised, light settings) on 4 vCPUs (AMD EPYC), summing to 5.3 min.", "r²SCAN single point, 8 runs (spin-polarised): from 8 s (10 atoms, 480 k-points) to 45 s (10 atoms, 512 k-points) on 16 vCPUs (AMD EPYC), summing to 2.1 min.", "r²SCAN relaxation, 2 runs (5 atoms, 400 k-points, 5 steps): 15 s and 23 s (spin-polarised) on 4 vCPUs (AMD EPYC).", "r²SCAN relaxation, 3 runs (10 atoms, 200 k-points, spin-polarised): from 12 s to 18 s (both of those: 6 steps) on 16 vCPUs (AMD EPYC), summing to 44 s.", "r²SCAN single point with band energies, 4 runs (10 atoms, 512 k-points, spin-polarised): from 10 s (bands at 12 k-points) to 36 s (bands at 623 k-points) on 16 vCPUs (AMD EPYC), summing to 85 s.", "The learned potential PET-MAD, first guess at the structure, which DFT may not use (5 atoms): 11 s on 4 vCPUs (Intel Xeon).", "r²SCAN single point, 12 runs: from 6 s (5 atoms, 512 k-points, light settings) to 19 s (10 atoms, 256 k-points, spin-polarised, light settings) on 4 vCPUs (AMD EPYC), summing to 2.0 min.", "r²SCAN single point, 3 runs (spin-polarised): from 10 s (10 atoms, 288 k-points, light settings) to 13 min (60 atoms, 108 k-points) on 16 vCPUs (AMD EPYC), summing to 14 min.", "r²SCAN relaxation (5 atoms, 400 k-points, 6 steps): 10 s on 4 vCPUs (AMD EPYC).", "r²SCAN relaxation (60 atoms, 48 k-points, spin-polarised, 6 steps): 13 min on 16 vCPUs (AMD EPYC).", "r²SCAN single point with band energies (5 atoms, 512 k-points, bands at 210 k-points): 13 s on 4 vCPUs (AMD EPYC).", "The learned potential PET-OMat, relaxations of the shaken end members, with the choice of their supercell (60 atoms): 23 s on 4 vCPUs (Intel Xeon).", "icet and the learned potential PET-OMat, search for a special quasirandom structure, and its relaxation to start DFT from (60 atoms): 36 s on 4 vCPUs (Intel Xeon).", "Together these used 9.0 vCPU-hours.", "Its runs, timed or not, include those on its pure end members."]}}